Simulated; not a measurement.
{"material": "Pm-3m LaSn₃(111) on Fm-3m Co₂MnSi(111)", "family": "joints between two conductors", "design": {"substrate": "Co2MnSi", "film": "LaSn3", "fit": 1}, "method": "One abrupt interface between two stoichiometric slabs in vacuum, at 0 K, with the film strained to the substrate. Indices are on the axes of each space group's standard setting. Each crystal was relaxed beforehand in r²SCAN+rVV10 in VASP. The learned potential PET-MAD ranked its faces and endings, and with D3 chose the arrangement, and but for magnetic metals and some other magnets set the film's thinning and inner displacements and each slab's far face, which DFT holds as they are. r²SCAN+rVV10 in our DFT code (PAW, 480 eV, dipole correction) relaxed up to 6 Å on each side of the interface, and the same atoms of each slab alone, for up to three pairs of endings. The values are those of the pair with the highest work of separation less the cost of its two cuts, which is the potential's less what the bare slabs gain in DFT.", "check_against_measurements": {"summary": "The works were compared with published values for 30 pairs. The 6 pairs of solid elements, whose values rest on estimated surface energies, were 0.27 J/m² off (root mean square), but the 24 of a metal on a carbide, nitride or boride, mostly measured as liquid drops and then raised by 28% (the median by which the solid metals' calculated surface energies exceed their liquids' measured surface tensions), were 1.3 J/m² too high on average, and their differences hardly beat predicting none (1.15 against 1.26 J/m²). The work functions of 41 faces, nearly all of elements, were 0.31 eV off, and 0.11 eV too low on average. Works between other compounds, and the distance, are unchecked. About a fifth of the library was added after this comparison: most of its magnets, ordered alloys and semimetals, every crystal of over 24 atoms, and those with Pr, Nd or a noble gas.", "properties": {"work of separation": {"bar": "missed, with an error in a change of 1.18 J/m², against a bar of 0.45 and 1.44 for predicting no change", "least_change_taken_as_resolved": "1.45 J/m²"}, "contact potential": {"bar": "missed, with an error in a change of 0.41 eV, against a bar of 0.30 and 0.82 for predicting no change", "least_change_taken_as_resolved": "0.45 eV"}}}, "warnings": ["Nothing tests how far the two crystals would react in time, or whether this interface could be grown. Other faces, endings or oxygen contents can give very different values."], "caution": "Some of these results are doubtful; see the notes after them.", "substrate": {"formula": "Co2MnSi", "space_group": "Fm-3m", "lattice_lengths_A": [5.573, 5.573, 5.573], "face": "(111)", "cells_in_the_ending": 1, "outer_planes_before_relaxing": "Co, Mn at 0.8 Å, Co at 1.6 Å, Si at 2.4 Å", "on_the_relaxed_bare_face": "each element's outermost atom lies at a depth of 0.0 Å for Co, 0.8 Å for Mn and 2.3 Å for Si", "bare_work_function_eV": 3.94}, "film": {"formula": "LaSn3", "space_group": "Pm-3m", "lattice_lengths_A": [4.781, 4.781, 4.781], "face": "(111)", "cells_in_the_ending": 1, "outer_planes_before_relaxing": "LaSn₃, LaSn₃ at 2.8 Å", "on_the_relaxed_bare_face": "each element's outermost atom lies at a depth of 0.0 Å for Sn and 0.2 Å for La", "note": "The lattice lengths are the unstrained crystal's, and the bare levels the strained film's.", "bare_work_function_eV": 3.71}, "fit": "1 cell of LaSn₃(111) on 3 of Co₂MnSi(111), with [1-10] along [1-21], in 40.3 Å² and 68 atoms; the film is strained by +0.9% and +0.9% in the plane and −0.6% along its normal", "values": {"work_of_separation_J_per_m2": 2.98, "shortest_distance_across_A": 2.47, "contact_potential_eV": -0.23}, "standard_errors": {"work_of_separation_J_per_m2": 0.39, "contact_potential_eV": 0.1, "shortest_distance_across_A": 0.07}, "definitions": {"work_of_separation_J_per_m2": "The energy to part the interface into two relaxed slabs, with the film still strained.", "shortest_distance_across_A": "The shortest distance between an atom of the substrate and one of the film.", "contact_potential_eV": "The film's work function less the substrate's, on the bare faces that join.", "standard_errors": "Rough allowances for tied endings, a field in a slab, charge in r²SCAN's bands or a semimetal's gap on the k-mesh. They aren't statistical, and leave out the method's own error."}, "search": ["the learned potential PET-MAD, with D3's dispersion, relaxed 30 placings of 3 pairs of endings, and has a work of separation of 3.14 J/m² for this one", "Co₂MnSi ends, before relaxing and in one cell of its face, in Co, Mn at 0.8 Å, Co at 1.6 Å, Si at 2.4 Å", "LaSn₃ ends, before relaxing and in one cell of its face, in LaSn₃, LaSn₃ at 2.8 Å", "the potential has no spin, and was given Ni in place of Co", "in the search, ferromagnetic Co₂MnSi kept its bulk's structure throughout"], "other_endings": ["in the same DFT with Co₂MnSi ending in Si, Co at 0.8 Å, Mn at 1.6 Å, Co at 2.4 Å, which ranks 0.61 J/m² behind: contact potential −1.49 eV and work of separation 2.08 J/m², with a bare work function of 5.20 eV for Co₂MnSi and Sn–Si nearest across (its joined cell's furthest atom, of Sn, moved 0.27 Å)", "in the same DFT with Co₂MnSi ending in Mn, Co at 0.8 Å, Si at 1.6 Å, Co at 2.4 Å, which ranks 0.70 J/m² behind: contact potential −0.43 eV and work of separation 2.19 J/m², with a bare work function of 4.14 eV for Co₂MnSi and Sn–Mn nearest across (its joined cell's furthest atom, of Sn, moved 0.79 Å)", "another pair of endings ties with the first, in this ranking or in the potential's alone, so its values could have come first"], "bonding": "shortest distance across 2.47 Å (Sn–Co, the film's atom first); contacts within 1.17 times their covalent radii and 0.7 Å of both atoms' shortest: Sn–Co 22.3 per nm² at 2.47–2.75 Å, Sn–Mn 14.9 per nm² at 2.75–3.12 Å, La–Co 7.4 per nm² at 2.77–3.45 Å, La–Mn 2.5 per nm² at 3.09 Å", "structure": {"cell_A": [[0.0, 6.826, 0.0], [-5.911, -3.413, 0.0], [0.0, 0.0, 38.4]], "symbols": "Si Co Mn Co Si Co Mn Co Si Co Mn Co Si Co Mn Co Si Co Mn Co Si Co Mn Co Si Co Mn Co Si Co Mn Co Si Co Mn Co Si Co Mn Co Si Co Mn Co Si Co Mn Co La Sn Sn Sn La Sn Sn Sn La Sn Sn Sn La Sn Sn Sn La Sn Sn Sn", "substrate_atoms": 48, "positions_from_the_learned_potential_A": [[-1.97, 1.14, 6.76], [-3.94, 2.28, 7.56], [-3.94, 0.0, 8.36], [-1.97, 1.14, 9.17], [-3.94, 2.28, 9.97], [-3.94, 0.0, 10.78], [-1.97, 1.14, 11.58], [-3.94, 2.28, 12.39], [-3.94, 0.0, 13.19], [-1.97, 1.14, 14.0], [-3.94, 2.28, 14.8], [-3.94, 0.0, 15.6], [-1.97, 1.14, 16.41], [-3.94, 2.28, 17.21], [-3.94, 0.0, 18.02], [-1.97, 1.14, 18.82], [-3.94, -2.28, 6.76], [-5.91, -1.14, 7.56], [0.0, 0.0, 8.36], [-3.94, -2.28, 9.17], [-5.91, -1.14, 9.97], [0.0, 0.0, 10.78], [-3.94, 4.55, 11.58], [-5.91, -1.14, 12.39], [0.0, 0.0, 13.19], [-3.94, 4.55, 14.0], [-0.0, 2.28, 14.8], [0.0, 0.0, 15.6], [-3.94, 4.55, 16.41], [-0.0, 2.28, 17.21], [0.0, 0.0, 18.02], [-3.94, 4.55, 18.82], [-0.0, 4.55, 6.76], [-1.97, 5.69, 7.56], [-1.97, 3.41, 8.36], [-0.0, 4.55, 9.17], [-1.97, 5.69, 9.97], [-1.97, 3.41, 10.78], [0.0, 4.55, 11.58], [-1.97, 5.69, 12.39], [-1.97, 3.41, 13.19], [0.0, 4.55, 14.0], [-1.97, 5.69, 14.8], [-1.97, 3.41, 15.6], [0.0, 4.55, 16.41], [-1.97, 5.69, 17.21], [-1.97, 3.41, 18.02], [0.0, 4.55, 18.82], [-2.07, 5.03, 31.47], [-5.13, 3.52, 31.64], [-5.12, -0.26, 31.64], [-1.86, 1.62, 31.64], [-4.04, 1.61, 28.87], [-1.05, 3.26, 28.94], [-1.04, -0.02, 28.94], [-4.12, -1.8, 28.94], [-0.1, 1.62, 26.21], [-3.05, -0.09, 26.21], [-3.05, 3.32, 26.21], [-0.1, 5.03, 26.21], [-2.01, 5.0, 23.5], [-5.0, 3.22, 23.6], [-4.93, -0.02, 23.6], [-2.01, 1.6, 23.41], [-4.1, 1.61, 20.75], [-0.94, 2.78, 20.43], [-1.81, -0.99, 20.03], [-4.42, -1.93, 21.21]], "relaxed_positions_A": [[-1.97, 1.14, 6.76], [-3.94, 2.28, 7.56], [-3.94, 0.0, 8.36], [-1.97, 1.14, 9.17], [-3.94, 2.28, 9.97], [-3.94, 0.0, 10.78], [-1.97, 1.14, 11.58], [-3.94, 2.28, 12.39], [-3.94, 0.0, 13.19], [-1.97, 1.14, 13.99], [-3.94, 2.28, 14.81], [-3.94, -0.01, 15.6], [-1.97, 1.14, 16.36], [-3.94, 2.26, 17.23], [-3.94, -0.04, 18.0], [-2.01, 1.13, 18.65], [-3.94, -2.28, 6.76], [-5.91, -1.14, 7.56], [0.0, 0.0, 8.36], [-3.94, -2.28, 9.17], [-5.91, -1.14, 9.97], [0.0, 0.0, 10.78], [-3.94, 4.55, 11.58], [-5.91, -1.14, 12.39], [0.0, 0.0, 13.19], [-3.94, 4.55, 14.0], [-0.0, 2.28, 14.79], [0.01, 0.0, 15.61], [-3.94, 4.54, 16.44], [-0.01, 2.28, 17.19], [0.05, 0.02, 18.05], [-3.94, 4.57, 18.87], [0.0, 4.55, 6.76], [-1.97, 5.69, 7.56], [-1.97, 3.41, 8.36], [0.0, 4.55, 9.17], [-1.97, 5.69, 9.97], [-1.97, 3.41, 10.78], [0.0, 4.55, 11.58], [-1.97, 5.69, 12.39], [-1.97, 3.41, 13.19], [0.0, 4.55, 14.0], [-1.97, 5.69, 14.8], [-1.97, 3.42, 15.61], [0.0, 4.55, 16.37], [-1.96, 5.69, 17.19], [-2.02, 3.43, 18.05], [0.05, 4.55, 18.66], [-1.69, 4.92, 31.67], [-4.75, 3.4, 31.84], [-4.74, -0.38, 31.84], [-1.48, 1.51, 31.84], [-3.66, 1.5, 29.07], [-0.66, 3.15, 29.14], [-0.66, -0.13, 29.14], [-3.74, -1.91, 29.14], [0.28, 1.5, 26.41], [-2.67, -0.2, 26.41], [-2.67, 3.21, 26.41], [0.28, 4.92, 26.41], [-1.66, 4.95, 23.77], [-4.57, 3.02, 23.78], [-4.58, -0.08, 23.72], [-1.81, 1.53, 23.57], [-3.89, 1.59, 20.62], [-0.27, 2.37, 19.89], [-1.7, -1.05, 19.92], [-3.99, -2.02, 21.43]], "largest_force_eV_per_A": 0.057}, "notes_on_the_results": {"warnings": ["The joined cell has rearranged, moving an atom of Sn in LaSn₃ by 1.6 Å, and another search could end elsewhere."]}, "run_times": ["structure search with the learned potential PET-MAD and D3 (68 atoms): 158 s on 16 vCPUs (AMD EPYC).", "r²SCAN+rVV10 relaxation of a slab in our DFT code, 9 runs (20 to 68 atoms): 43 to 3,690 s each on 16 vCPUs (AMD EPYC, Intel Xeon).", "r²SCAN+rVV10 single point of a slab in our DFT code, 7 runs (20 to 68 atoms): 41 to 1,725 s each on 16 vCPUs (AMD EPYC, Intel Xeon)."]}